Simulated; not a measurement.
{"material": "amorphous SiO₂/largely crystalline HfO₂ with an oxide layer of 50% Ca and 50% Dy", "family": "dipole layers between amorphous silica and largely crystalline hafnia", "design": {"dopant": "Ca", "codopant": "Dy", "share": 50}, "added_cations_1e14_per_cm2": {"Ca": 3.63, "Dy": 3.63}, "method": "Learned potentials made this structure. NEP89 quenched the two films, and PET-MAD relaxed them, and then, with every mass set to 25 u, melted the middle of the stack at 5000 K, held it at 3200 K for 4.5 ps, cooled it to 1400 K in 9 ps and then to 100 K, and relaxed it. r²SCAN in our DFT code at 500 eV (PAW, Γ point, dipole correction) then relaxed it for up to 12 steps, towards 0.12 eV/Å. Atoms tagged 0 stayed where the potentials put them, and those tagged 2 moved as one body. The undoped stacks' and crystalline oxides' values were calculated beforehand in our DFT code, with the same PAW files. A threshold shift is the vacuum step of a blank, which is the same stack with a layer of HfO₂, less this stack's. The learned potential is poor for open 4f shells, so it melted Y in place of Dy, and only the DFT relaxation tells the two apart. There Dy is trivalent, with its 4f electrons held in the core, so their levels are left out of the gap.", "check_against_measurements": "This method missed its check: for six elements, differences between mean shifts were 0.32 V off, where 0.25 was allowed and predicting no change gives 0.44. That supports a large change's direction, and not its size. The other quantities are unchecked. No measured shift was compared for Ca. Measured with Dy alone, in other stacks: about −0.25 V from a 1 nm cap, of which an unknown share reached the interface (Van Elshocht et al., Journal of Vacuum Science and Technology B 27, 209, 2009).", "limits": "There is no silicon channel, gate metal or fixed charge, and the layer was put at the interface by hand. The potentials have no explicit long-range electrostatics. PET-MAD's energies favour large dipoles more than r²SCAN's do, so it probably exaggerates differences between layers. The slab's free faces can set its gap. The melt's height is fixed by an assumed volume for each oxide, which the added thickness mostly repeats.", "note": "This is one small glass. Its step scatters from glass to glass by 0.6 to 1.2 V, depending on the layer, so only the mean of many is a prediction. A state's shares are as our DFT code divides it among the atoms, and another division would give other shares.", "caution": "Some of these results are doubtful; see the notes after them.", "zero_of_the_shifts": "The blank only adds HfO₂ to HfO₂, which should shift nothing, yet its vacuum step lies 0.26 ± 0.05 V from that of the stack with no layer, for an unknown cause. So the zero of these shifts is unsure by about that much, and those from the blank were mostly more negative than the measured ones.", "threshold_shift_of_all_cells_V": {"mean": -0.68, "standard_error": 0.082, "cells": 128, "mean_from_the_stack_with_no_layer": -0.415}, "r2SCAN": {"vacuum_step_hafnia_less_silica_eV": -0.358, "slab_gap_eV": 4.341, "highest_filled_state_shares": {"O": 0.95, "Si": 0.02, "Hf": 0.01, "Ca": 0.01, "Dy": 0.0}, "lowest_empty_state_shares": {"O": 0.56, "Si": 0.04, "Hf": 0.32, "Ca": 0.03, "Dy": 0.05}, "threshold_shift_V": -1.024, "largest_force_left_eV_per_angstrom": 0.076, "dopants": {"Ca": {"effective_coordination_number": 4.91, "oxygen_bond_angstrom": 2.346, "share_of_its_oxygens_on_Si": 0.37, "share_of_its_oxygens_on_Hf": 0.58}, "Dy": {"effective_coordination_number": 5.49, "oxygen_bond_angstrom": 2.258, "share_of_its_oxygens_on_Si": 0.17, "share_of_its_oxygens_on_Hf": 0.72}}, "Si_O_Si_bridges": 45, "oxygens_on_one_Si": 6, "O_O_bonds": 0}, "structure_from_the_learned_potentials": {"cell_angstrom": [10.5, 10.5, 29.0], "elements": "O O O O O O O O Si O Si O O O Si O Si O O Si O Si O O Si Si Si O O O Si O O O Si O Si O O O Si O O O O O O O O Si Si Si Si O Si O O O O Si O O Si O Si O Si O O O Si Si Hf O O Hf Hf O O O O Hf O O O O O Hf O Hf O O O O Hf O O Hf O Hf O Hf O O O O O O Hf O O O O Hf Hf Hf O Hf O O Hf O O O Hf O Hf O O O Hf Hf O O Hf O Hf O O O Hf O Hf O Ca O Ca Dy Ca O Dy O O O Dy O O Ca O O O Dy", "tags": "001010101101101100101000000111100101010101101000101000101111001110101011212122221212212111121121211212122211222212112122112122122122112111121211111111111111111111", "positions_angstrom": [[5.346, 7.885, 5.617], [6.791, 5.822, 6.018], [8.433, 10.32, 10.541], [0.037, 2.566, 6.833], [6.43, 7.969, 9.971], [3.437, 4.273, 8.252], [6.162, 6.34, 12.085], [1.665, 0.792, 5.865], [3.663, 8.939, 11.257], [7.39, 2.12, 10.519], [1.586, 2.216, 6.627], [7.251, 5.028, 9.997], [10.347, 8.817, 11.169], [2.336, 8.826, 7.364], [7.354, 0.693, 9.69], [1.989, 3.378, 10.323], [7.77, 0.373, 6.466], [4.191, 5.452, 5.994], [6.337, 3.891, 12.228], [1.474, 7.513, 7.84], [5.361, 1.566, 12.113], [8.383, 5.905, 6.287], [7.542, 0.557, 8.062], [5.347, 9.317, 7.814], [9.937, 8.491, 6.077], [5.214, 8.133, 8.928], [2.143, 9.734, 6.002], [8.624, 5.305, 12.22], [5.005, 8.63, 12.146], [3.885, 8.247, 9.815], [8.951, 9.4, 11.766], [5.153, 6.782, 8.013], [8.458, 3.424, 8.153], [2.828, 4.325, 12.79], [2.932, 2.97, 9.067], [3.477, 0.022, 11.076], [5.375, 6.476, 6.416], [7.821, 8.277, 12.052], [8.534, 5.994, 7.913], [2.278, 8.324, 11.83], [9.028, 3.075, 6.655], [7.812, 2.018, 13.27], [9.859, 4.864, 9.935], [8.937, 9.77, 6.167], [0.516, 6.392, 11.808], [9.098, 7.178, 5.541], [3.725, 9.862, 5.562], [1.899, 6.135, 7.06], [1.848, 1.795, 12.557], [8.52, 4.809, 9.023], [6.347, 7.884, 11.589], [2.922, 4.879, 6.821], [5.168, 9.394, 6.185], [10.449, 7.977, 7.532], [8.275, 9.577, 14.674], [0.84, 8.941, 5.298], [5.836, 0.168, 9.992], [9.27, 9.931, 13.283], [4.342, 8.641, 17.073], [1.899, 3.254, 11.988], [6.382, 10.398, 5.752], [2.355, 1.893, 8.014], [1.007, 7.713, 10.989], [4.22, 2.241, 9.758], [6.829, 2.299, 12.097], [8.192, 1.866, 5.958], [4.681, 1.056, 10.74], [2.261, 3.598, 6.03], [1.418, 7.334, 9.472], [8.988, 4.465, 5.803], [10.079, 5.085, 11.515], [7.129, 5.128, 11.598], [4.01, 2.43, 23.276], [8.591, 8.07, 15.161], [2.721, 4.183, 23.646], [4.962, 9.28, 15.112], [1.344, 4.181, 22.177], [0.222, 9.432, 21.88], [8.002, 5.925, 21.686], [7.996, 9.426, 21.685], [1.801, 6.167, 17.962], [4.006, 9.43, 23.277], [7.04, 6.225, 17.917], [5.475, 5.93, 21.879], [5.16, 7.68, 23.698], [3.278, 9.938, 14.535], [2.748, 9.43, 21.694], [5.589, 7.67, 18.43], [1.643, 9.308, 17.962], [10.048, 0.528, 17.201], [6.855, 4.279, 19.91], [7.966, 7.678, 23.638], [6.81, 0.666, 20.031], [9.296, 2.423, 17.47], [1.343, 7.682, 22.178], [4.007, 3.903, 19.17], [2.715, 0.68, 23.648], [2.769, 9.451, 19.596], [1.559, 7.711, 20.069], [4.012, 5.93, 23.274], [6.721, 9.676, 14.247], [6.595, 4.181, 22.172], [9.394, 7.672, 19.909], [10.407, 7.682, 23.702], [5.162, 4.18, 23.699], [2.718, 7.683, 23.65], [9.497, 9.148, 17.864], [9.355, 4.121, 19.515], [9.255, 9.43, 23.269], [2.752, 5.934, 21.693], [0.224, 2.432, 21.88], [5.471, 9.432, 21.882], [1.62, 4.214, 19.99], [9.257, 2.431, 23.27], [5.765, 0.6, 18.103], [3.163, 6.817, 16.232], [5.158, 0.681, 23.701], [2.651, 2.413, 19.532], [7.965, 0.682, 23.634], [10.405, 0.681, 23.698], [0.32, 7.71, 18.429], [3.927, 0.654, 18.907], [7.968, 4.183, 23.647], [6.845, 7.658, 20.073], [6.588, 0.682, 22.169], [7.999, 2.439, 21.686], [8.262, 9.424, 19.571], [0.227, 5.933, 21.885], [10.409, 4.179, 23.7], [1.684, 0.633, 20.138], [1.342, 0.681, 22.176], [9.256, 5.929, 23.272], [6.779, 9.358, 18.101], [9.288, 0.69, 19.37], [6.591, 7.682, 22.168], [5.124, 0.568, 16.266], [3.029, 5.774, 19.519], [4.654, 7.22, 14.902], [6.731, 2.333, 17.958], [2.75, 2.428, 21.695], [8.288, 5.896, 19.574], [5.472, 2.432, 21.881], [8.205, 2.43, 19.445], [9.616, 6.131, 17.86], [2.782, 0.505, 16.57], [0.78, 0.582, 15.726], [8.127, 2.625, 15.37], [5.789, 4.343, 17.793], [1.302, 10.481, 13.617], [4.073, 7.792, 19.74], [0.27, 4.108, 17.766], [1.51, 7.086, 15.24], [6.749, 4.539, 15.699], [10.048, 4.584, 15.578], [8.402, 6.094, 15.969], [3.144, 4.956, 15.534], [4.398, 6.067, 17.898], [4.849, 5.026, 14.008], [0.349, 3.926, 12.306], [8.584, 0.267, 15.78], [1.649, 2.31, 17.856], [1.306, 5.171, 14.329]]}, "structure_after_r2SCAN": {"cell_angstrom": [10.5, 10.5, 29.0], "elements": "O O O O O O O O Si O Si O O O Si O Si O O Si O Si O O Si Si Si O O O Si O O O Si O Si O O O Si O O O O O O O O Si Si Si Si O Si O O O O Si O O Si O Si O Si O O O Si Si Hf O O Hf Hf O O O O Hf O O O O O Hf O Hf O O O O Hf O O Hf O Hf O Hf O O O O O O Hf O O O O Hf Hf Hf O Hf O O Hf O O O Hf O Hf O O O Hf Hf O O Hf O Hf O O O Hf O Hf O Ca O Ca Dy Ca O Dy O O O Dy O O Ca O O O Dy", "tags": "001010101101101100101000000111100101010101101000101000101111001110101011212122221212212111121121211212122211222212112122112122122122112111121211111111111111111111", "positions_angstrom": [[5.346, 7.885, 5.617], [6.791, 5.822, 6.018], [8.451, 10.329, 10.446], [0.037, 2.566, 6.833], [6.469, 7.984, 9.922], [3.437, 4.273, 8.252], [6.229, 6.363, 12.043], [1.665, 0.792, 5.865], [3.717, 8.912, 11.29], [7.354, 2.134, 10.461], [1.586, 2.216, 6.627], [7.248, 5.024, 9.976], [10.442, 8.843, 10.981], [2.336, 8.826, 7.364], [7.326, 0.699, 9.668], [1.924, 3.436, 10.227], [7.77, 0.373, 6.466], [4.191, 5.452, 5.994], [6.328, 3.886, 12.178], [1.474, 7.513, 7.84], [5.38, 1.55, 12.122], [8.383, 5.905, 6.287], [7.542, 0.557, 8.062], [5.347, 9.317, 7.814], [9.937, 8.491, 6.077], [5.214, 8.133, 8.928], [2.143, 9.734, 6.002], [8.639, 5.257, 12.207], [5.115, 8.657, 12.112], [3.909, 8.233, 9.837], [9.05, 9.404, 11.617], [5.153, 6.782, 8.013], [8.458, 3.424, 8.153], [2.897, 4.47, 12.57], [2.932, 2.97, 9.067], [3.477, -0.016, 11.093], [5.375, 6.476, 6.416], [7.97, 8.23, 11.917], [8.534, 5.994, 7.913], [2.33, 8.251, 11.822], [9.028, 3.075, 6.655], [7.901, 2.026, 13.138], [9.865, 4.873, 9.915], [8.937, 9.77, 6.167], [0.487, 6.412, 11.786], [9.098, 7.178, 5.541], [3.725, 9.862, 5.562], [1.899, 6.135, 7.06], [2.053, 1.878, 12.429], [8.52, 4.809, 9.023], [6.452, 7.898, 11.538], [2.922, 4.879, 6.821], [5.168, 9.394, 6.185], [10.449, 7.977, 7.532], [8.451, 9.691, 14.46], [0.84, 8.941, 5.298], [5.812, 0.174, 9.986], [9.436, 9.999, 13.074], [4.454, 8.803, 16.721], [1.969, 3.335, 11.884], [6.382, 10.398, 5.752], [2.355, 1.893, 8.014], [1.062, 7.689, 10.948], [4.184, 2.243, 9.807], [6.836, 2.299, 12.049], [8.192, 1.866, 5.958], [4.661, 1.046, 10.769], [2.261, 3.598, 6.03], [1.475, 7.27, 9.45], [8.988, 4.465, 5.803], [10.089, 5.067, 11.494], [7.147, 5.114, 11.574], [4.237, 2.578, 22.843], [8.77, 8.179, 14.914], [2.948, 4.331, 23.213], [5.125, 9.385, 14.755], [1.571, 4.33, 21.743], [0.449, 9.581, 21.446], [8.229, 6.074, 21.252], [8.223, 9.575, 21.252], [1.987, 6.343, 17.579], [4.233, 9.578, 22.843], [7.228, 6.359, 17.525], [5.702, 6.079, 21.445], [5.388, 7.828, 23.264], [3.445, 9.995, 14.129], [2.975, 9.579, 21.26], [5.776, 7.818, 18.035], [1.754, 9.546, 17.563], [10.34, 0.625, 16.889], [7.072, 4.413, 19.486], [8.193, 7.827, 23.204], [7.024, 0.818, 19.583], [9.575, 2.527, 17.15], [1.57, 7.831, 21.744], [4.224, 4.048, 18.788], [2.942, 0.829, 23.214], [2.97, 9.612, 19.154], [1.777, 7.878, 19.631], [4.239, 6.078, 22.841], [6.92, 9.762, 13.958], [6.822, 4.33, 21.738], [9.609, 7.813, 19.523], [10.634, 7.831, 23.268], [5.389, 4.329, 23.265], [2.945, 7.831, 23.216], [9.655, 9.271, 17.477], [9.563, 4.264, 19.119], [9.482, 9.578, 22.835], [2.979, 6.082, 21.259], [0.451, 2.581, 21.447], [5.698, 9.581, 21.448], [1.826, 4.361, 19.545], [9.484, 2.58, 22.836], [5.987, 0.758, 17.673], [3.306, 7.007, 15.919], [5.385, 0.83, 23.267], [2.879, 2.556, 19.112], [8.192, 0.831, 23.2], [10.632, 0.83, 23.264], [0.494, 7.862, 18.03], [4.147, 0.824, 18.471], [8.195, 4.332, 23.213], [7.06, 7.807, 19.642], [6.815, 0.83, 21.735], [8.226, 2.588, 21.252], [8.449, 9.553, 19.152], [0.454, 6.082, 21.452], [10.636, 4.328, 23.266], [1.907, 0.787, 19.702], [1.568, 0.83, 21.742], [9.483, 6.078, 22.838], [6.942, 9.5, 17.674], [9.513, 0.802, 19.023], [6.818, 7.83, 21.734], [5.314, 0.698, 15.843], [3.225, 5.929, 19.121], [4.86, 7.31, 14.632], [6.982, 2.471, 17.498], [2.977, 2.576, 21.261], [8.504, 6.04, 19.165], [5.699, 2.581, 21.447], [8.445, 2.551, 19.03], [9.808, 6.272, 17.479], [2.996, 0.722, 16.125], [0.97, 0.702, 15.342], [8.271, 2.718, 15.184], [5.988, 4.481, 17.47], [1.42, 10.503, 13.313], [4.291, 7.961, 19.35], [0.489, 4.251, 17.407], [1.675, 7.317, 14.905], [6.873, 4.646, 15.367], [10.194, 4.726, 15.278], [8.53, 6.183, 15.625], [3.214, 5.119, 15.281], [4.59, 6.212, 17.53], [4.954, 5.083, 13.851], [0.403, 3.93, 12.259], [8.772, 0.379, 15.542], [1.892, 2.459, 17.425], [1.418, 5.371, 14.076]]}, "notes_on_the_results": {"known_limit": "Where our DFT code holds a lanthanide's 4f shell in the core, it uses pslibrary's PAW files with an added f projector. That projector was set by agreement with VASP, so a repeat in VASP isn't wholly independent. "}, "run_times": ["melt and quench of 2 cells with the learned potential PET-MAD, 64 runs (162 atoms): 2,986 to 5,353 s each on 4 vCPUs (AMD EPYC, Intel Xeon).", "r²SCAN relaxation in our DFT code, 128 runs (162 atoms): 137 to 1,012 s each on 16 vCPUs (AMD EPYC, Intel Xeon).", "HSE06 single point in our DFT code, 4 runs (162 atoms): 480 to 729 s each on 16 vCPUs (AMD EPYC)."]}